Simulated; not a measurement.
{"material": "amorphous Si₀.₇Ca₀.₃O₁.₀₃N₀.₄₄ on GaN", "family": "amorphous insulators on GaN and silicon carbide", "design": {"channel": "GaN", "host": "Si", "guest": "Ca", "share": 0.3, "nitrogen": 0.3}, "what": "one periodic stack of amorphous Si₀.₇Ca₀.₃O₁.₀₃N₀.₄₄ and GaN(0001), with two interfaces", "formula": "Ca15Ga120H18N144O58Si35", "method": "Quenched from the melt with the learned potential PET-MAD, and partly relaxed in r²SCAN with the channel's inner planes held. The barriers use this stack's line-up, HSE06 edges for the channel, and dielectric-dependent PBE0 edges for the vibrating glass. The channel is two mirrored halves, whose backs are capped with hydrogen and face each other across a gap.", "check_against_measurements": {"summary": "Barriers for holes were compared with 18 photoemission values from three groups, mostly of simple oxides on GaN. A change of insulator within one group's values was 0.63 eV off, against 1.03 eV for predicting no change, but among the metal oxides alone it was hardly better than predicting no change. Barriers for electrons failed the same check (1.6 eV off, no better than no change), and oxynitrides, the interface's own dipole and the other properties are unchecked.", "properties": {"barrier for holes": {"bar": "missed, with an error in a change of 0.63 eV, where 0.5 was allowed and predicting no change gives 1.03", "least_change_taken_as_resolved": "0.65 eV"}}, "failed": {"barrier for electrons": "an error in a change of 1.63 eV, against a bar of 0.50 and 1.60 for predicting no change"}}, "known_limit": "Against 12 measured cases on GaN and SiC, ten of this method's conduction edges were within about 0.8 eV, as often high as low. MgO's was about 3 eV too low, and that of an oxide of Al and Ti 1.5 eV too high. So a change in the barrier for electrons between insulators was no better than predicting none.", "caveats": ["By our own rule, a cell is partly crystallised if its cations' strongest Bragg peak is over half a perfect crystal's. Glassy ones have 0.15 to 0.4 of it, and some lie between.", "The hybrid's gaps of these glasses can miss those of real films by about 2 eV either way. Silica's is 9.9 eV against a measured 8.9 (Afanas'ev and Stesmans, 2000), and MgO's barriers on GaN are 2.3 eV for holes and 0.1 for electrons, against a measured 1.2 and 2.8 (Supardan and colleagues, 2019)."], "against_photoemission": "This very pair wasn't compared. In the check's SiO₂ on GaN, the barrier for holes is within 0.1 eV of the median of 2 series of measurements (whose values span 1.2 eV). Nitrogen moves the valence edge, and this design may miss by another amount.", "quench_ps": 13.8, "partly_crystallised": false, "strongest_bragg_peak_of_the_cations": 0.172, "barriers_ev": {"electrons": 2.295, "holes": 0.935}, "r2scan_gap_at_one_k_point_ev": 1.869, "largest_force_left_ev_angstrom": 0.074, "structure_from_learned_potential": {"lattice_angstrom": [[9.567, 5.524, 0.0], [-9.567, 5.524, 0.0], [0.0, 0.0, 47.441]], "sites_fractional": [["Ga", 0.0052, 0.5045, 0.5894], ["Ga", 0.1703, 0.8346, 0.5912], ["Ga", 0.9798, 0.9891, 0.5924], ["Ga", 0.1665, 0.3281, 0.5887], ["Ga", 0.3384, 0.6671, 0.5897], ["Ga", 0.3419, 0.1642, 0.5931], ["Ga", 0.5066, 0.4995, 0.5873], ["Ga", 0.6803, 0.8372, 0.5921], ["Ga", 0.5041, 0.9963, 0.5935], ["Ga", 0.6723, 0.3368, 0.595], ["Ga", 0.8367, 0.6665, 0.5922], ["Ga", 0.8529, 0.1718, 0.5905], ["N", 0.1734, 0.67, 0.5772], ["N", 0.3385, 0.9968, 0.5784], ["N", 0.1655, 0.1562, 0.5804], ["N", 0.3355, 0.4979, 0.5765], ["N", 0.5086, 0.8321, 0.5788], ["N", 0.5041, 0.3304, 0.5776], ["N", 0.6736, 0.6675, 0.5773], ["N", 0.8344, 0.0051, 0.5744], ["N", 0.6748, 0.1668, 0.581], ["N", 0.8353, 0.5001, 0.5777], ["N", 0.002, 0.8345, 0.5788], ["N", 0.0079, 0.3413, 0.5764], ["Ga", 0.1675, 0.6672, 0.5362], ["Ga", 0.3343, 0.9995, 0.5372], ["Ga", 0.1665, 0.1638, 0.5376], ["Ga", 0.3334, 0.5, 0.5358], ["Ga", 0.5022, 0.8341, 0.5372], ["Ga", 0.5008, 0.3319, 0.5367], ["Ga", 0.6686, 0.6679, 0.5364], ["Ga", 0.8336, 0.0007, 0.5351], ["Ga", 0.6678, 0.1669, 0.5383], ["Ga", 0.8322, 0.4995, 0.5369], ["Ga", 0.9998, 0.8335, 0.5371], ["Ga", 0.0003, 0.3341, 0.5357], ["N", 0.0, 0.5, 0.5232], ["N", 0.1667, 0.8333, 0.5232], ["N", 0.0, 0.0, 0.5232], ["N", 0.1667, 0.3333, 0.5232], ["N", 0.3333, 0.6667, 0.5232], ["N", 0.3333, 0.1667, 0.5232], ["N", 0.5, 0.5, 0.5232], ["N", 0.6667, 0.8333, 0.5232], ["N", 0.5, 0.0, 0.5232], ["N", 0.6667, 0.3333, 0.5232], ["N", 0.8333, 0.6667, 0.5232], ["N", 0.8333, 0.1667, 0.5232], ["Ga", 0.0, 0.5, 0.4819], ["Ga", 0.1667, 0.8333, 0.4819], ["Ga", 0.0, 0.0, 0.4819], ["Ga", 0.1667, 0.3333, 0.4819], ["Ga", 0.3333, 0.6667, 0.4819], ["Ga", 0.3333, 0.1667, 0.4819], ["Ga", 0.5, 0.5, 0.4819], ["Ga", 0.6667, 0.8333, 0.4819], ["Ga", 0.5, 0.0, 0.4819], ["Ga", 0.6667, 0.3333, 0.4819], ["Ga", 0.8333, 0.6667, 0.4819], ["Ga", 0.8333, 0.1667, 0.4819], ["N", 0.1667, 0.6667, 0.4684], ["N", 0.3333, 1.0, 0.4684], ["N", 0.1667, 0.1667, 0.4684], ["N", 0.3333, 0.5, 0.4684], ["N", 0.5, 0.8333, 0.4684], ["N", 0.5, 0.3333, 0.4684], ["N", 0.6667, 0.6667, 0.4684], ["N", 0.8333, 1.0, 0.4684], ["N", 0.6667, 0.1667, 0.4684], ["N", 0.8333, 0.5, 0.4684], ["N", 0.0, 0.8333, 0.4684], ["N", 1.0, 0.3333, 0.4684], ["Ga", 0.1667, 0.6667, 0.4272], ["Ga", 0.3333, 1.0, 0.4272], ["Ga", 0.1667, 0.1667, 0.4272], ["Ga", 0.3333, 0.5, 0.4272], ["Ga", 0.5, 0.8333, 0.4272], ["Ga", 0.5, 0.3333, 0.4272], ["Ga", 0.6667, 0.6667, 0.4272], ["Ga", 0.8333, 1.0, 0.4272], ["Ga", 0.6667, 0.1667, 0.4272], ["Ga", 0.8333, 0.5, 0.4272], ["Ga", 0.0, 0.8333, 0.4272], ["Ga", 1.0, 0.3333, 0.4272], ["N", 0.0, 0.5, 0.4137], ["N", 0.1667, 0.8333, 0.4137], ["N", 0.0, 0.0, 0.4137], ["N", 0.1667, 0.3333, 0.4137], ["N", 0.3333, 0.6667, 0.4137], ["N", 0.3333, 0.1667, 0.4137], ["N", 0.5, 0.5, 0.4137], ["N", 0.6667, 0.8333, 0.4137], ["N", 0.5, 0.0, 0.4137], ["N", 0.6667, 0.3333, 0.4137], ["N", 0.8333, 0.6667, 0.4137], ["N", 0.8333, 0.1667, 0.4137], ["Ga", 0.0, 0.5, 0.3724], ["Ga", 0.1667, 0.8333, 0.3724], ["Ga", 0.0, 0.0, 0.3724], ["Ga", 0.1667, 0.3333, 0.3724], ["Ga", 0.3333, 0.6667, 0.3724], ["Ga", 0.3333, 0.1667, 0.3724], ["Ga", 0.5, 0.5, 0.3724], ["Ga", 0.6667, 0.8333, 0.3724], ["Ga", 0.5, 0.0, 0.3724], ["Ga", 0.6667, 0.3333, 0.3724], ["Ga", 0.8333, 0.6667, 0.3724], ["Ga", 0.8333, 0.1667, 0.3724], ["N", 0.1667, 0.6667, 0.3589], ["N", 0.3333, 1.0, 0.3589], ["N", 0.1667, 0.1667, 0.3589], ["N", 0.3333, 0.5, 0.3589], ["N", 0.5, 0.8333, 0.3589], ["N", 0.5, 0.3333, 0.3589], ["N", 0.6667, 0.6667, 0.3589], ["N", 0.8333, 1.0, 0.3589], ["N", 0.6667, 0.1667, 0.3589], ["N", 0.8333, 0.5, 0.3589], ["N", 0.0, 0.8333, 0.3589], ["N", 1.0, 0.3333, 0.3589], ["H", 0.3333, 1.0, 0.3374], ["H", 0.1667, 0.1667, 0.3374], ["H", 0.3333, 0.5, 0.3374], ["H", 0.5, 0.8333, 0.3374], ["H", 0.6667, 0.6667, 0.3374], ["H", 0.6667, 0.1667, 0.3374], ["H", 0.8333, 0.5, 0.3374], ["H", 0.0, 0.8333, 0.3374], ["H", 1.0, 0.3333, 0.3374], ["Ga", 0.9988, 0.4964, 0.9986], ["Ga", 0.1682, 0.8321, 0.0074], ["Ga", 0.9959, 0.994, 0.0013], ["Ga", 0.1575, 0.3186, 0.9985], ["Ga", 0.3348, 0.6679, 0.9969], ["Ga", 0.3333, 0.1716, 0.0004], ["Ga", 0.4997, 0.5076, 0.998], ["Ga", 0.6653, 0.8382, 0.0003], ["Ga", 0.5015, 0.007, 0.9994], ["Ga", 0.6668, 0.3397, 0.0012], ["Ga", 0.8313, 0.664, 0.0012], ["Ga", 0.8314, 0.1675, 0.0001], ["N", 0.1681, 0.6649, 0.0131], ["N", 0.3335, 0.0028, 0.0135], ["N", 0.1637, 0.1596, 0.0145], ["N", 0.3262, 0.4933, 0.0117], ["N", 0.4983, 0.8377, 0.0133], ["N", 0.5003, 0.3404, 0.0136], ["N", 0.6674, 0.6725, 0.0137], ["N", 0.8315, 0.9991, 0.0145], ["N", 0.6678, 0.1731, 0.014], ["N", 0.8352, 0.4995, 0.0142], ["N", 0.9994, 0.8295, 0.014], ["N", 0.9996, 0.3304, 0.0135], ["Ga", 0.1672, 0.6639, 0.0549], ["Ga", 0.3356, 0.0023, 0.0554], ["Ga", 0.1666, 0.1666, 0.055], ["Ga", 0.3323, 0.4985, 0.0534], ["Ga", 0.4996, 0.8336, 0.0542], ["Ga", 0.5006, 0.3354, 0.0546], ["Ga", 0.666, 0.6674, 0.0546], ["Ga", 0.8323, 0.9997, 0.0551], ["Ga", 0.6676, 0.1678, 0.0548], ["Ga", 0.8339, 0.4993, 0.0549], ["Ga", 0.9984, 0.833, 0.0558], ["Ga", 0.0003, 0.3325, 0.0543], ["N", 0.0, 0.5, 0.0682], ["N", 0.1667, 0.8333, 0.0682], ["N", 0.0, 0.0, 0.0682], ["N", 0.1667, 0.3333, 0.0682], ["N", 0.3333, 0.6667, 0.0682], ["N", 0.3333, 0.1667, 0.0682], ["N", 0.5, 0.5, 0.0682], ["N", 0.6667, 0.8333, 0.0682], ["N", 0.5, 0.0, 0.0682], ["N", 0.6667, 0.3333, 0.0682], ["N", 0.8333, 0.6667, 0.0682], ["N", 0.8333, 0.1667, 0.0682], ["Ga", 0.0, 0.5, 0.1095], ["Ga", 0.1667, 0.8333, 0.1095], ["Ga", 0.0, 0.0, 0.1095], ["Ga", 0.1667, 0.3333, 0.1095], ["Ga", 0.3333, 0.6667, 0.1095], ["Ga", 0.3333, 0.1667, 0.1095], ["Ga", 0.5, 0.5, 0.1095], ["Ga", 0.6667, 0.8333, 0.1095], ["Ga", 0.5, 0.0, 0.1095], ["Ga", 0.6667, 0.3333, 0.1095], ["Ga", 0.8333, 0.6667, 0.1095], ["Ga", 0.8333, 0.1667, 0.1095], ["N", 0.1667, 0.6667, 0.123], ["N", 0.3333, 1.0, 0.123], ["N", 0.1667, 0.1667, 0.123], ["N", 0.3333, 0.5, 0.123], ["N", 0.5, 0.8333, 0.123], ["N", 0.5, 0.3333, 0.123], ["N", 0.6667, 0.6667, 0.123], ["N", 0.8333, 1.0, 0.123], ["N", 0.6667, 0.1667, 0.123], ["N", 0.8333, 0.5, 0.123], ["N", 0.0, 0.8333, 0.123], ["N", 1.0, 0.3333, 0.123], ["Ga", 0.1667, 0.6667, 0.1642], ["Ga", 0.3333, 1.0, 0.1642], ["Ga", 0.1667, 0.1667, 0.1642], ["Ga", 0.3333, 0.5, 0.1642], ["Ga", 0.5, 0.8333, 0.1642], ["Ga", 0.5, 0.3333, 0.1642], ["Ga", 0.6667, 0.6667, 0.1642], ["Ga", 0.8333, 1.0, 0.1642], ["Ga", 0.6667, 0.1667, 0.1642], ["Ga", 0.8333, 0.5, 0.1642], ["Ga", 0.0, 0.8333, 0.1642], ["Ga", 1.0, 0.3333, 0.1642], ["N", 0.0, 0.5, 0.1777], ["N", 0.1667, 0.8333, 0.1777], ["N", 0.0, 0.0, 0.1777], ["N", 0.1667, 0.3333, 0.1777], ["N", 0.3333, 0.6667, 0.1777], ["N", 0.3333, 0.1667, 0.1777], ["N", 0.5, 0.5, 0.1777], ["N", 0.6667, 0.8333, 0.1777], ["N", 0.5, 0.0, 0.1777], ["N", 0.6667, 0.3333, 0.1777], ["N", 0.8333, 0.6667, 0.1777], ["N", 0.8333, 0.1667, 0.1777], ["Ga", 0.0, 0.5, 0.219], ["Ga", 0.1667, 0.8333, 0.219], ["Ga", 0.0, 0.0, 0.219], ["Ga", 0.1667, 0.3333, 0.219], ["Ga", 0.3333, 0.6667, 0.219], ["Ga", 0.3333, 0.1667, 0.219], ["Ga", 0.5, 0.5, 0.219], ["Ga", 0.6667, 0.8333, 0.219], ["Ga", 0.5, 0.0, 0.219], ["Ga", 0.6667, 0.3333, 0.219], ["Ga", 0.8333, 0.6667, 0.219], ["Ga", 0.8333, 0.1667, 0.219], ["N", 0.1667, 0.6667, 0.2325], ["N", 0.3333, 1.0, 0.2325], ["N", 0.1667, 0.1667, 0.2325], ["N", 0.3333, 0.5, 0.2325], ["N", 0.5, 0.8333, 0.2325], ["N", 0.5, 0.3333, 0.2325], ["N", 0.6667, 0.6667, 0.2325], ["N", 0.8333, 1.0, 0.2325], ["N", 0.6667, 0.1667, 0.2325], ["N", 0.8333, 0.5, 0.2325], ["N", 0.0, 0.8333, 0.2325], ["N", 1.0, 0.3333, 0.2325], ["H", 0.3333, 1.0, 0.254], ["H", 0.1667, 0.1667, 0.254], ["H", 0.3333, 0.5, 0.254], ["H", 0.5, 0.8333, 0.254], ["H", 0.6667, 0.6667, 0.254], ["H", 0.6667, 0.1667, 0.254], ["H", 0.8333, 0.5, 0.254], ["H", 0.0, 0.8333, 0.254], ["H", 1.0, 0.3333, 0.254], ["O", 0.138, 0.5827, 0.7953], ["N", 0.122, 0.2451, 0.9587], ["N", 0.9086, 0.3133, 0.7933], ["N", 0.2561, 0.2163, 0.8585], ["N", 0.4954, 0.3263, 0.6772], ["N", 0.0753, 0.3363, 0.68], ["O", 0.306, 0.3549, 0.9165], ["Ca", 0.8642, 0.94, 0.7133], ["Si", 0.1375, 0.4545, 0.8731], ["N", 0.0337, 0.4591, 0.846], ["Si", 0.5013, 0.6843, 0.9455], ["O", 0.1764, 0.1116, 0.9134], ["Ca", 0.9756, 0.8802, 0.9095], ["O", 0.0049, 0.1006, 0.8271], ["O", 0.1001, 0.4265, 0.7279], ["N", 0.9526, 0.1722, 0.6266], ["Ca", 0.6197, 0.2822, 0.7167], ["O", 0.165, 0.7171, 0.7493], ["O", 0.6979, 0.2277, 0.7533], ["Si", 0.9038, 0.4697, 0.864], ["Si", 0.3892, 0.3661, 0.7411], ["Ca", 0.9441, 0.7292, 0.8366], ["Si", 0.004, 0.6587, 0.6417], ["Si", 0.7374, 0.244, 0.7854], ["O", 0.4775, 0.9416, 0.6314], ["Si", 0.4976, 0.732, 0.6979], ["O", 0.168, 0.8271, 0.9058], ["Si", 0.6169, 0.9442, 0.8184], ["O", 0.3567, 0.7668, 0.8834], ["O", 0.4953, 0.5158, 0.6263], ["O", 0.0408, 0.994, 0.7665], ["O", 0.2095, 0.1965, 0.6628], ["N", 0.8044, 0.7632, 0.7496], ["O", 0.8636, 0.6579, 0.6317], ["Si", 0.225, 0.448, 0.7012], ["Si", 0.9536, 0.1009, 0.9488], ["Ca", 0.8939, 0.4984, 0.9242], ["Si", 0.3094, 0.3806, 0.7993], ["Ca", 0.1761, 0.4759, 0.9391], ["O", 0.4163, 0.2385, 0.7444], ["O", 0.8258, 0.3453, 0.8858], ["O", 0.8201, 0.6316, 0.9634], ["Si", 0.9658, 0.2967, 0.7101], ["N", 0.1199, 0.5472, 0.8987], ["N", 0.0843, 0.2764, 0.8761], ["Si", 0.9221, 0.832, 0.7757], ["Si", 0.6728, 0.5352, 0.9464], ["N", 0.3407, 0.2515, 0.8052], ["Ca", 0.2858, 0.6025, 0.7556], ["N", 0.5419, 0.5608, 0.9587], ["N", 0.3544, 0.669, 0.9583], ["O", 0.335, 0.6367, 0.6298], ["O", 0.3532, 0.4702, 0.6697], ["Si", 0.8428, 0.0167, 0.6434], ["Si", 0.1281, 0.7198, 0.7819], ["Ca", 0.8562, 0.322, 0.6535], ["O", 0.7467, 0.9845, 0.8412], ["N", 0.9926, 0.7373, 0.7891], ["N", 0.8211, 0.1268, 0.9612], ["O", 0.1916, 0.7819, 0.8496], ["Si", 0.3211, 0.8934, 0.8302], ["N", 0.3545, 0.1887, 0.9609], ["N", 0.3305, 0.622, 0.7072], ["O", 0.2735, 0.8584, 0.7967], ["Si", 0.0463, 0.4263, 0.8114], ["O", 0.9537, 0.0526, 0.6698], ["Si", 0.3751, 0.209, 0.8368], ["N", 0.1599, 0.3555, 0.8155], ["O", 0.5058, 0.6803, 0.9106], ["O", 0.8064, 0.4881, 0.8403], ["Si", 0.6552, 0.4234, 0.8252], ["O", 0.0304, 0.6572, 0.6751], ["Ca", 0.2783, 0.066, 0.7731], ["O", 0.7203, 0.5485, 0.9149], ["Si", 0.6588, 0.0177, 0.9472], ["Si", 0.0783, 0.2219, 0.6543], ["Ca", 0.01, 0.188, 0.7708], ["O", 0.9175, 0.1535, 0.7267], ["O", 0.4159, 0.5458, 0.8052], ["O", 0.8538, 0.3445, 0.7021], ["O", 0.0058, 0.4846, 0.9613], ["O", 0.2029, 0.3609, 0.6277], ["O", 0.635, 0.0026, 0.914], ["Si", 0.8747, 0.949, 0.8356], ["Si", 0.2134, 0.243, 0.8911], ["O", 0.1452, 0.7969, 0.6298], ["Si", 0.5639, 0.9958, 0.6607], ["O", 0.8572, 0.8558, 0.8077], ["O", 0.0049, 0.52, 0.6287], ["O", 0.4924, 0.1819, 0.9141], ["O", 0.349, 0.0499, 0.8358], ["Ca", 0.8151, 0.1326, 0.8862], ["N", 0.2888, 0.3397, 0.7125], ["N", 0.6395, 0.7194, 0.7032], ["O", 0.974, 0.6316, 0.8771], ["O", 0.731, 0.0619, 0.6561], ["O", 0.545, 0.6951, 0.8547], ["O", 0.3911, 0.1531, 0.6295], ["O", 0.5961, 0.798, 0.8047], ["O", 0.9636, 0.9684, 0.963], ["O", 0.6621, 0.3303, 0.7999], ["Si", 0.5562, 0.6527, 0.8221], ["O", 0.7403, 0.5413, 0.7135], ["O", 0.6379, 0.359, 0.9595], ["O", 0.5332, 0.3207, 0.8468], ["N", 0.6758, 0.3471, 0.6344], ["O", 0.2791, 0.3761, 0.7651], ["O", 0.9207, 0.0584, 0.9163], ["O", 0.6481, 0.5708, 0.8207], ["Ca", 0.405, 0.952, 0.9126], ["Si", 0.3427, 0.3131, 0.6804], ["Si", 0.6814, 0.6343, 0.7293], ["Si", 0.4314, 0.6715, 0.8802], ["Ca", 0.6706, 0.5575, 0.6617], ["Si", 0.1269, 0.2378, 0.8425], ["O", 0.5499, 0.1292, 0.6716], ["Ca", 0.9647, 0.5817, 0.7192], ["Si", 0.523, 0.2391, 0.6505], ["O", 0.3072, 0.5186, 0.869], ["O", 0.5298, 0.5196, 0.7451], ["Si", 0.1624, 0.7106, 0.8845], ["O", 0.6309, 0.8513, 0.9585], ["O", 0.908, 0.8842, 0.8624], ["N", 0.7926, 0.8728, 0.6249], ["O", 0.657, 0.0768, 0.7989], ["Ca", 0.2777, 0.7547, 0.6629], ["Si", 0.2488, 0.2234, 0.9411], ["N", 0.4998, 0.8687, 0.6842], ["Si", 0.5068, 0.1976, 0.9469], ["O", 0.4704, 0.9014, 0.8344], ["N", 0.533, 0.0592, 0.9605], ["Si", 0.3493, 0.5016, 0.6362]]}, "structure_after_r2scan": {"lattice_angstrom": [[9.567, 5.524, 0.0], [-9.567, 5.524, 0.0], [0.0, 0.0, 47.441]], "sites_fractional": [["Ga", 0.0033, 0.5045, 0.5895], ["Ga", 0.1684, 0.8346, 0.5912], ["Ga", 0.9777, 0.9873, 0.5927], ["Ga", 0.1653, 0.3291, 0.5891], ["Ga", 0.3367, 0.6683, 0.5898], ["Ga", 0.3397, 0.1649, 0.593], ["Ga", 0.5043, 0.5004, 0.5879], ["Ga", 0.6797, 0.8386, 0.5921], ["Ga", 0.5027, 0.9972, 0.5933], ["Ga", 0.6698, 0.3376, 0.5952], ["Ga", 0.8344, 0.6659, 0.5921], ["Ga", 0.8518, 0.173, 0.5909], ["N", 0.1717, 0.6701, 0.5772], ["N", 0.3369, 0.9976, 0.5784], ["N", 0.1635, 0.157, 0.5806], ["N", 0.334, 0.499, 0.5766], ["N", 0.5073, 0.8328, 0.5788], ["N", 0.5019, 0.3317, 0.5777], ["N", 0.6718, 0.668, 0.5775], ["N", 0.8343, 0.0066, 0.5744], ["N", 0.6736, 0.1677, 0.5811], ["N", 0.8337, 0.5002, 0.5777], ["N", 0.0, 0.8338, 0.5786], ["N", 0.0069, 0.3417, 0.5764], ["Ga", 0.1673, 0.6672, 0.5363], ["Ga", 0.3341, 0.9996, 0.5372], ["Ga", 0.1661, 0.1638, 0.5379], ["Ga", 0.3333, 0.5001, 0.5359], ["Ga", 0.5021, 0.8342, 0.5373], ["Ga", 0.5006, 0.3323, 0.5369], ["Ga", 0.6683, 0.6678, 0.5366], ["Ga", 0.8336, 0.001, 0.5352], ["Ga", 0.6678, 0.167, 0.5384], ["Ga", 0.832, 0.4995, 0.537], ["Ga", 0.9996, 0.8336, 0.5372], ["Ga", 0.0002, 0.3342, 0.5359], ["N", 0.0, 0.5, 0.5232], ["N", 0.1667, 0.8333, 0.5232], ["N", 0.0, 0.0, 0.5232], ["N", 0.1667, 0.3333, 0.5232], ["N", 0.3333, 0.6667, 0.5232], ["N", 0.3333, 0.1667, 0.5232], ["N", 0.5, 0.5, 0.5232], ["N", 0.6667, 0.8333, 0.5232], ["N", 0.5, 0.0, 0.5232], ["N", 0.6667, 0.3333, 0.5232], ["N", 0.8333, 0.6667, 0.5232], ["N", 0.8333, 0.1667, 0.5232], ["Ga", 0.0, 0.5, 0.4819], ["Ga", 0.1667, 0.8333, 0.4819], ["Ga", 0.0, 0.0, 0.4819], ["Ga", 0.1667, 0.3333, 0.4819], ["Ga", 0.3333, 0.6667, 0.4819], ["Ga", 0.3333, 0.1667, 0.4819], ["Ga", 0.5, 0.5, 0.4819], ["Ga", 0.6667, 0.8333, 0.4819], ["Ga", 0.5, 0.0, 0.4819], ["Ga", 0.6667, 0.3333, 0.4819], ["Ga", 0.8333, 0.6667, 0.4819], ["Ga", 0.8333, 0.1667, 0.4819], ["N", 0.1667, 0.6667, 0.4684], ["N", 0.3333, 1.0, 0.4684], ["N", 0.1667, 0.1667, 0.4684], ["N", 0.3333, 0.5, 0.4684], ["N", 0.5, 0.8333, 0.4684], ["N", 0.5, 0.3333, 0.4684], ["N", 0.6667, 0.6667, 0.4684], ["N", 0.8333, 1.0, 0.4684], ["N", 0.6667, 0.1667, 0.4684], ["N", 0.8333, 0.5, 0.4684], ["N", 0.0, 0.8333, 0.4684], ["N", 1.0, 0.3333, 0.4684], ["Ga", 0.1667, 0.6667, 0.4272], ["Ga", 0.3333, 1.0, 0.4272], ["Ga", 0.1667, 0.1667, 0.4272], ["Ga", 0.3333, 0.5, 0.4272], ["Ga", 0.5, 0.8333, 0.4272], ["Ga", 0.5, 0.3333, 0.4272], ["Ga", 0.6667, 0.6667, 0.4272], ["Ga", 0.8333, 1.0, 0.4272], ["Ga", 0.6667, 0.1667, 0.4272], ["Ga", 0.8333, 0.5, 0.4272], ["Ga", 0.0, 0.8333, 0.4272], ["Ga", 1.0, 0.3333, 0.4272], ["N", 0.0, 0.5, 0.4137], ["N", 0.1667, 0.8333, 0.4137], ["N", 0.0, 0.0, 0.4137], ["N", 0.1667, 0.3333, 0.4137], ["N", 0.3333, 0.6667, 0.4137], ["N", 0.3333, 0.1667, 0.4137], ["N", 0.5, 0.5, 0.4137], ["N", 0.6667, 0.8333, 0.4137], ["N", 0.5, 0.0, 0.4137], ["N", 0.6667, 0.3333, 0.4137], ["N", 0.8333, 0.6667, 0.4137], ["N", 0.8333, 0.1667, 0.4137], ["Ga", 0.0, 0.5, 0.3724], ["Ga", 0.1667, 0.8333, 0.3724], ["Ga", 0.0, 0.0, 0.3724], ["Ga", 0.1667, 0.3333, 0.3724], ["Ga", 0.3333, 0.6667, 0.3724], ["Ga", 0.3333, 0.1667, 0.3724], ["Ga", 0.5, 0.5, 0.3724], ["Ga", 0.6667, 0.8333, 0.3724], ["Ga", 0.5, 0.0, 0.3724], ["Ga", 0.6667, 0.3333, 0.3724], ["Ga", 0.8333, 0.6667, 0.3724], ["Ga", 0.8333, 0.1667, 0.3724], ["N", 0.1667, 0.6667, 0.3589], ["N", 0.3333, 1.0, 0.3589], ["N", 0.1667, 0.1667, 0.3589], ["N", 0.3333, 0.5, 0.3589], ["N", 0.5, 0.8333, 0.3589], ["N", 0.5, 0.3333, 0.3589], ["N", 0.6667, 0.6667, 0.3589], ["N", 0.8333, 1.0, 0.3589], ["N", 0.6667, 0.1667, 0.3589], ["N", 0.8333, 0.5, 0.3589], ["N", 0.0, 0.8333, 0.3589], ["N", 1.0, 0.3333, 0.3589], ["H", 0.3333, 1.0, 0.3374], ["H", 0.1667, 0.1667, 0.3374], ["H", 0.3333, 0.5, 0.3374], ["H", 0.5, 0.8333, 0.3374], ["H", 0.6667, 0.6667, 0.3374], ["H", 0.6667, 0.1667, 0.3374], ["H", 0.8333, 0.5, 0.3374], ["H", 0.0, 0.8333, 0.3374], ["H", 1.0, 0.3333, 0.3374], ["Ga", 0.9963, 0.4958, 0.9986], ["Ga", 0.1661, 0.832, 0.0071], ["Ga", 0.9934, 0.9939, 0.0009], ["Ga", 0.1549, 0.3181, 0.9985], ["Ga", 0.3323, 0.6675, 0.9971], ["Ga", 0.3307, 0.1719, 0.0002], ["Ga", 0.4971, 0.5072, 0.998], ["Ga", 0.6629, 0.8377, 0.0], ["Ga", 0.499, 0.007, 0.9993], ["Ga", 0.6646, 0.3394, 0.0009], ["Ga", 0.8288, 0.6634, 0.0008], ["Ga", 0.8284, 0.1671, 0.9999], ["N", 0.1655, 0.6646, 0.0132], ["N", 0.3315, 0.0033, 0.0135], ["N", 0.1613, 0.1591, 0.0143], ["N", 0.3244, 0.4928, 0.0119], ["N", 0.4969, 0.8382, 0.0133], ["N", 0.4987, 0.3401, 0.0135], ["N", 0.6653, 0.6723, 0.0136], ["N", 0.8294, 0.9989, 0.0144], ["N", 0.6657, 0.1732, 0.0139], ["N", 0.8326, 0.4993, 0.0141], ["N", 0.997, 0.8293, 0.0137], ["N", 0.9973, 0.3297, 0.0134], ["Ga", 0.1669, 0.6639, 0.0549], ["Ga", 0.3353, 0.0023, 0.0553], ["Ga", 0.1662, 0.1666, 0.0549], ["Ga", 0.332, 0.4982, 0.0534], ["Ga", 0.4995, 0.8338, 0.0542], ["Ga", 0.5004, 0.3354, 0.0545], ["Ga", 0.6658, 0.6675, 0.0545], ["Ga", 0.832, 0.9996, 0.0549], ["Ga", 0.6674, 0.168, 0.0547], ["Ga", 0.8334, 0.4992, 0.0548], ["Ga", 0.998, 0.8329, 0.0556], ["Ga", 1.0, 0.3324, 0.0542], ["N", 0.0, 0.5, 0.0682], ["N", 0.1667, 0.8333, 0.0682], ["N", 0.0, 0.0, 0.0682], ["N", 0.1667, 0.3333, 0.0682], ["N", 0.3333, 0.6667, 0.0682], ["N", 0.3333, 0.1667, 0.0682], ["N", 0.5, 0.5, 0.0682], ["N", 0.6667, 0.8333, 0.0682], ["N", 0.5, 0.0, 0.0682], ["N", 0.6667, 0.3333, 0.0682], ["N", 0.8333, 0.6667, 0.0682], ["N", 0.8333, 0.1667, 0.0682], ["Ga", 0.0, 0.5, 0.1095], ["Ga", 0.1667, 0.8333, 0.1095], ["Ga", 0.0, 0.0, 0.1095], ["Ga", 0.1667, 0.3333, 0.1095], ["Ga", 0.3333, 0.6667, 0.1095], ["Ga", 0.3333, 0.1667, 0.1095], ["Ga", 0.5, 0.5, 0.1095], ["Ga", 0.6667, 0.8333, 0.1095], ["Ga", 0.5, 0.0, 0.1095], ["Ga", 0.6667, 0.3333, 0.1095], ["Ga", 0.8333, 0.6667, 0.1095], ["Ga", 0.8333, 0.1667, 0.1095], ["N", 0.1667, 0.6667, 0.123], ["N", 0.3333, 1.0, 0.123], ["N", 0.1667, 0.1667, 0.123], ["N", 0.3333, 0.5, 0.123], ["N", 0.5, 0.8333, 0.123], ["N", 0.5, 0.3333, 0.123], ["N", 0.6667, 0.6667, 0.123], ["N", 0.8333, 1.0, 0.123], ["N", 0.6667, 0.1667, 0.123], ["N", 0.8333, 0.5, 0.123], ["N", 0.0, 0.8333, 0.123], ["N", 1.0, 0.3333, 0.123], ["Ga", 0.1667, 0.6667, 0.1642], ["Ga", 0.3333, 1.0, 0.1642], ["Ga", 0.1667, 0.1667, 0.1642], ["Ga", 0.3333, 0.5, 0.1642], ["Ga", 0.5, 0.8333, 0.1642], ["Ga", 0.5, 0.3333, 0.1642], ["Ga", 0.6667, 0.6667, 0.1642], ["Ga", 0.8333, 1.0, 0.1642], ["Ga", 0.6667, 0.1667, 0.1642], ["Ga", 0.8333, 0.5, 0.1642], ["Ga", 0.0, 0.8333, 0.1642], ["Ga", 1.0, 0.3333, 0.1642], ["N", 0.0, 0.5, 0.1777], ["N", 0.1667, 0.8333, 0.1777], ["N", 0.0, 0.0, 0.1777], ["N", 0.1667, 0.3333, 0.1777], ["N", 0.3333, 0.6667, 0.1777], ["N", 0.3333, 0.1667, 0.1777], ["N", 0.5, 0.5, 0.1777], ["N", 0.6667, 0.8333, 0.1777], ["N", 0.5, 0.0, 0.1777], ["N", 0.6667, 0.3333, 0.1777], ["N", 0.8333, 0.6667, 0.1777], ["N", 0.8333, 0.1667, 0.1777], ["Ga", 0.0, 0.5, 0.219], ["Ga", 0.1667, 0.8333, 0.219], ["Ga", 0.0, 0.0, 0.219], ["Ga", 0.1667, 0.3333, 0.219], ["Ga", 0.3333, 0.6667, 0.219], ["Ga", 0.3333, 0.1667, 0.219], ["Ga", 0.5, 0.5, 0.219], ["Ga", 0.6667, 0.8333, 0.219], ["Ga", 0.5, 0.0, 0.219], ["Ga", 0.6667, 0.3333, 0.219], ["Ga", 0.8333, 0.6667, 0.219], ["Ga", 0.8333, 0.1667, 0.219], ["N", 0.1667, 0.6667, 0.2325], ["N", 0.3333, 1.0, 0.2325], ["N", 0.1667, 0.1667, 0.2325], ["N", 0.3333, 0.5, 0.2325], ["N", 0.5, 0.8333, 0.2325], ["N", 0.5, 0.3333, 0.2325], ["N", 0.6667, 0.6667, 0.2325], ["N", 0.8333, 1.0, 0.2325], ["N", 0.6667, 0.1667, 0.2325], ["N", 0.8333, 0.5, 0.2325], ["N", 0.0, 0.8333, 0.2325], ["N", 1.0, 0.3333, 0.2325], ["H", 0.3333, 1.0, 0.254], ["H", 0.1667, 0.1667, 0.254], ["H", 0.3333, 0.5, 0.254], ["H", 0.5, 0.8333, 0.254], ["H", 0.6667, 0.6667, 0.254], ["H", 0.6667, 0.1667, 0.254], ["H", 0.8333, 0.5, 0.254], ["H", 0.0, 0.8333, 0.254], ["H", 1.0, 0.3333, 0.254], ["O", 0.1206, 0.5783, 0.7953], ["N", 0.1164, 0.2448, 0.9586], ["N", 0.8932, 0.3097, 0.7939], ["N", 0.2402, 0.21, 0.8584], ["N", 0.4879, 0.3288, 0.6772], ["N", 0.0667, 0.3395, 0.6808], ["O", 0.2971, 0.3538, 0.9161], ["Ca", 0.8523, 0.9428, 0.7143], ["Si", 0.1262, 0.4553, 0.8731], ["N", 0.0184, 0.4579, 0.8466], ["Si", 0.4936, 0.682, 0.9455], ["O", 0.1695, 0.1107, 0.9134], ["Ca", 0.97, 0.8813, 0.9092], ["O", 0.99, 0.1002, 0.8272], ["O", 0.0921, 0.4301, 0.7286], ["N", 0.9461, 0.1769, 0.6276], ["Ca", 0.6075, 0.2831, 0.7176], ["O", 0.1476, 0.7156, 0.7497], ["O", 0.6802, 0.2228, 0.7541], ["Si", 0.8899, 0.4692, 0.8649], ["Si", 0.3785, 0.3678, 0.742], ["Ca", 0.9288, 0.7277, 0.8376], ["Si", 0.9977, 0.6577, 0.6417], ["Si", 0.7225, 0.2425, 0.7861], ["O", 0.4734, 0.9456, 0.6312], ["Si", 0.4878, 0.7353, 0.6986], ["O", 0.1598, 0.8282, 0.9066], ["Si", 0.6038, 0.9454, 0.8195], ["O", 0.347, 0.7669, 0.8837], ["O", 0.4908, 0.5195, 0.6267], ["O", 0.0308, 0.9942, 0.7681], ["O", 0.2034, 0.2022, 0.6632], ["N", 0.7968, 0.7646, 0.7498], ["O", 0.8582, 0.6584, 0.6316], ["Si", 0.2159, 0.451, 0.7021], ["Si", 0.948, 0.1008, 0.9487], ["Ca", 0.89, 0.5038, 0.9247], ["Si", 0.297, 0.3861, 0.7997], ["Ca", 0.1691, 0.4752, 0.9388], ["O", 0.4024, 0.2377, 0.7451], ["O", 0.8153, 0.3459, 0.8871], ["O", 0.8154, 0.6306, 0.963], ["Si", 0.9574, 0.3001, 0.7112], ["N", 0.1122, 0.549, 0.899], ["N", 0.0744, 0.2776, 0.8764], ["Si", 0.9109, 0.8318, 0.7766], ["Si", 0.6666, 0.5341, 0.9462], ["N", 0.3323, 0.26, 0.8054], ["Ca", 0.2734, 0.6067, 0.7561], ["N", 0.5361, 0.5597, 0.9586], ["N", 0.3472, 0.6668, 0.9586], ["O", 0.3321, 0.6412, 0.6298], ["O", 0.3468, 0.4748, 0.6701], ["Si", 0.8379, 0.0191, 0.6439], ["Si", 0.1127, 0.717, 0.7825], ["Ca", 0.8478, 0.323, 0.6546], ["O", 0.7338, 0.9846, 0.842], ["N", 0.9791, 0.7363, 0.7904], ["N", 0.8145, 0.1254, 0.9609], ["O", 0.1814, 0.7858, 0.8505], ["Si", 0.3084, 0.893, 0.8301], ["N", 0.3499, 0.1899, 0.9605], ["N", 0.3203, 0.6256, 0.7076], ["O", 0.2619, 0.8508, 0.7969], ["Si", 0.0305, 0.4242, 0.8119], ["O", 0.9474, 0.0557, 0.6705], ["Si", 0.3617, 0.2099, 0.8364], ["N", 0.1451, 0.3546, 0.8157], ["O", 0.4927, 0.6753, 0.9107], ["O", 0.7893, 0.4881, 0.8421], ["Si", 0.6405, 0.4229, 0.8259], ["O", 0.0215, 0.6555, 0.6752], ["Ca", 0.2685, 0.0683, 0.775], ["O", 0.713, 0.5486, 0.9147], ["Si", 0.6515, 0.0157, 0.9471], ["Si", 0.0703, 0.2249, 0.6554], ["Ca", 0.9961, 0.1852, 0.7726], ["O", 0.9103, 0.1572, 0.7278], ["O", 0.4006, 0.5518, 0.8057], ["O", 0.8442, 0.3464, 0.7031], ["O", 0.9993, 0.4821, 0.9613], ["O", 0.1979, 0.366, 0.6279], ["O", 0.6271, 0.0, 0.914], ["Si", 0.8614, 0.9485, 0.8361], ["Si", 0.2015, 0.241, 0.891], ["O", 0.1398, 0.7946, 0.6297], ["Si", 0.5566, 0.998, 0.6608], ["O", 0.8419, 0.854, 0.8084], ["O", 0.9976, 0.5183, 0.6287], ["O", 0.4875, 0.1823, 0.9139], ["O", 0.3331, 0.0503, 0.8324], ["Ca", 0.8065, 0.1346, 0.8865], ["N", 0.2823, 0.3447, 0.7129], ["N", 0.6286, 0.7215, 0.704], ["O", 0.9644, 0.6325, 0.8778], ["O", 0.7231, 0.0603, 0.6565], ["O", 0.5353, 0.6975, 0.855], ["O", 0.384, 0.1555, 0.6298], ["O", 0.5835, 0.801, 0.805], ["O", 0.959, 0.9685, 0.9627], ["O", 0.6517, 0.3331, 0.8005], ["Si", 0.5435, 0.6547, 0.8223], ["O", 0.7303, 0.5444, 0.713], ["O", 0.6333, 0.3595, 0.9592], ["O", 0.519, 0.3174, 0.8474], ["N", 0.6692, 0.3495, 0.6344], ["O", 0.2688, 0.3817, 0.7654], ["O", 0.9149, 0.06, 0.9162], ["O", 0.6313, 0.5686, 0.8206], ["Ca", 0.3982, 0.9529, 0.9121], ["Si", 0.3366, 0.3185, 0.681], ["Si", 0.6719, 0.6359, 0.7298], ["Si", 0.4201, 0.6706, 0.8802], ["Ca", 0.666, 0.5591, 0.6624], ["Si", 0.1133, 0.2368, 0.8425], ["O", 0.5453, 0.1329, 0.6716], ["Ca", 0.9534, 0.5839, 0.7196], ["Si", 0.5161, 0.2417, 0.6507], ["O", 0.2956, 0.52, 0.8681], ["O", 0.5219, 0.5198, 0.7457], ["Si", 0.1521, 0.7114, 0.8849], ["O", 0.6239, 0.8497, 0.9583], ["O", 0.8973, 0.886, 0.8629], ["N", 0.7946, 0.8781, 0.6246], ["O", 0.6416, 0.077, 0.7999], ["Ca", 0.2688, 0.7534, 0.6636], ["Si", 0.2429, 0.2236, 0.9408], ["N", 0.4902, 0.8703, 0.6841], ["Si", 0.5017, 0.198, 0.9467], ["O", 0.4585, 0.9044, 0.8356], ["N", 0.527, 0.0592, 0.9603], ["Si", 0.3446, 0.5052, 0.6367]]}, "definitions": "The barrier for holes is the channel's valence edge less the insulator's, and that for electrons is the insulator's conduction edge less the channel's. By our own rule, the glass's valence edge passes over one filled level for every 20 anions, which in oxides usually puts it 0.2 to 0.7 eV under the highest, and with nitrogen can put it further. Its conduction edge passes over up to as many empty levels that are spread over fewer than ten atoms.", "run_times": ["r²SCAN and HSE06 on the channel's crystal (4 atoms): 11 s on 16 vCPUs (Intel Xeon).", "melt, quench and vibrations of the glass with PET-MAD, 6 runs (124 atoms): 1,446 to 1,558 s each on 4 vCPUs (Intel Xeon).", "r²SCAN relaxation of the glass in the DFT code, 6 runs (124 atoms): 259 to 602 s each on 16 vCPUs (Intel Xeon).", "levels of the glass in the DFT code, once with HSE06 and twice with dielectric-dependent PBE0, 6 runs (124 atoms): 374 to 1,084 s each on 16 vCPUs (Intel Xeon).", "melt and quench of the insulator on the channel with PET-MAD, 10 runs (300 atoms): 548 to 1,594 s each on 16 vCPUs (AMD EPYC, Intel Xeon).", "r²SCAN relaxation of the stack in the DFT code, 10 runs (390 atoms): 411 to 1,501 s each on 16 vCPUs (Intel Xeon)."]}